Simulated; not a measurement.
{"formula": "MnAlGe", "space_group": "P4/nmm", "property": "surface energy and work function", "of": {"face": "(1 0 1)", "termination": "Al, with Mn at 0.65 Å beneath it as cut"}, "method": {"name": "r²SCAN on a slab", "program": "dft", "known_error": "In our r²SCAN tests on four faces of Fe and Ni, work functions were 0.25 to 1.0 eV too low, and Fe's mean surface energy matched measurement; other magnets' are untested."}, "notes": ["The slab was started in the crystal's magnetic order, and no other was tried at the face.", "The surface stress is rough: in our test on one face of a metal, it went from 0.8 to 1.9 N/m with the mesh and the thickness.", "The moments are sizes, for each element's outermost atoms, however deep those lie. Each is within a sphere whose radius is about 0.4 of its atom's shortest bond, so a change in that bond at the face changes the value by that alone.", "The cut breaks 21.8 Mn–Al (2.63 Å), 14.6 Al–Ge (2.73 Å), 7.3 Mn–Ge (2.56 Å) and 7.3 Mn–Mn (2.73 Å) bonds per nm², for the two new faces together.", "The slab is bare and stoichiometric. A learned potential (PET-OMat) chose its cut and starting positions, from which r²SCAN relaxed it. A reconstruction may have been missed, and no other thickness was tried.", "The remaining notes are on the crystal's structure and ground state.", "r²SCAN can give a metal moments that are too large, or that the real one lacks, and can choose the wrong order."], "structure": {"origin_choice": 2, "cell": {"a": 3.859, "c": 5.981}, "sites": [["Mn", "2a", 0.75, 0.25, 0], ["Al", "2c", 0.25, 0.25, 0.2997], ["Ge", "2c", 0.25, 0.25, 0.7182]], "relaxed_in": "r²SCAN", "starting_structure": "a measured one from the Crystallography Open Database", "slab": {"atoms": 24, "thickness_A": 13.0, "surface_cell": {"a": 3.86, "b": 7.12, "gamma": 90.0}}}, "values": {"surface_energy_J_per_m2": 1.52, "work_function_eV": 3.88, "tensile_surface_stress_averaged_over_directions_N_per_m": -0.6, "outer_atoms_move_out_from_slab_middle_A": {"Al": -0.27}, "moment_within_spheres_of_topmost_atoms_μB": {"Mn": 3.38}, "their_moment_within_spheres_in_the_crystal_μB": {"Mn": 2.56}}, "ground_state": {"method": "r²SCAN", "program": "dft", "energy_above_hull_meV_per_atom": 20, "magnetic_order": "ferromagnetic"}, "run_times": {"this_property": ["The learned potential PET-OMat, first guess at the structure, which DFT may not use (6 atoms): 9 s on 4 vCPUs (Intel Xeon).", "The learned potential PET-OMat, screening and relaxations of candidate slabs, 3 runs (at most 96 atoms): from 30 s (1 face) to 3.8 min (13 faces) on 16 vCPUs (AMD EPYC), summing to 4.9 min.", "r²SCAN relaxation in a fixed cell, 3 runs (spin-polarised, cell with vacuum): from 59 s (12 atoms, 100 k-points, 4 steps) to 3.5 min (24 atoms, 60 k-points, 4 steps) on 16 vCPUs, summing to 6.0 min.", "r²SCAN single point, 6 runs (spin-polarised): from 10 s (6 atoms, 2,156 k-points) to 80 s (24 atoms, 112 k-points, cell with vacuum) on 16 vCPUs, summing to 4.0 min.", "Together these used 4.0 vCPU-hours.", "These runs were for 3 cuts of its faces together."]}}